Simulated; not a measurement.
{"material": "amorphous Ta₃₆Bi₁₄Te₅₀ oxide", "nominal_atomic_percent": {"Bi": 4.5, "O": 67.85, "Ta": 11.58, "Te": 16.08}, "how_its_cells_were_made": "The learned potential PET-MAD-S 1.6 cooled 6 melts of about 100 atoms (starting temperature 3700 to 4200 K) at 80 to 92 K/ps, with its pressure corrected to DFT's, to 45% of their starting temperature, and then to 300 K in a few ps. VASP, in r²SCAN+rVV10 without spin, then relaxed each glass's atoms and volume at 0 K. Springs kept the hot anions from pairing. So fast a quench leaves more disorder than a real glass has, and the composition may really crystallise or unmix.", "cell": "Number 4 of 6. One cell's values scatter about the glass's.", "atoms_in_the_cell": {"Bi": 5, "O": 67, "Ta": 11, "Te": 16}, "structure": {"method": "A learned potential's quench, last relaxed in r²SCAN+rVV10 by our DFT code.", "cubic_cell_side_angstrom": 11.42, "positions_angstrom": {"Bi": [[5.64, 6.68, 10.98], [6.31, 1.05, 7.91], [9.96, 11.27, 8.68], [2.71, 4.67, 5.0], [3.59, 8.39, 5.77]], "O": [[7.63, 2.94, 8.14], [0.77, 1.44, 7.34], [4.97, 1.05, 11.16], [11.15, 8.56, 4.0], [7.91, 7.19, 10.52], [11.39, 5.8, 4.35], [8.62, 7.71, 7.13], [0.84, 10.05, 9.95], [0.38, 1.26, 10.42], [2.27, 7.71, 7.78], [1.96, 9.63, 5.37], [6.71, 8.87, 6.08], [4.65, 0.32, 6.66], [9.36, 1.3, 6.12], [7.4, 4.9, 6.05], [9.2, 9.56, 2.14], [10.73, 4.16, 2.63], [1.61, 2.77, 3.05], [5.18, 5.59, 1.68], [9.83, 6.84, 2.29], [6.66, 3.07, 0.06], [6.61, 7.39, 4.07], [2.22, 10.43, 7.8], [6.75, 2.05, 5.85], [10.43, 8.2, 0.12], [2.36, 3.5, 8.21], [3.08, 3.32, 10.9], [4.54, 0.05, 2.19], [6.65, 10.81, 9.66], [4.15, 2.79, 1.85], [5.15, 8.54, 9.97], [9.1, 6.57, 4.96], [4.34, 5.71, 9.16], [9.2, 3.63, 4.54], [4.33, 9.02, 3.75], [0.54, 3.25, 5.34], [7.52, 0.26, 1.04], [9.28, 4.28, 10.95], [9.25, 9.23, 9.21], [0.66, 3.61, 0.48], [4.73, 5.48, 4.35], [9.01, 1.93, 10.07], [3.31, 6.97, 0.02], [0.12, 10.45, 1.84], [10.08, 10.88, 11.24], [11.33, 3.47, 9.26], [2.14, 7.07, 4.84], [7.67, 5.25, 2.91], [8.17, 10.72, 7.41], [0.02, 0.14, 4.73], [4.86, 2.57, 8.81], [6.81, 5.01, 9.34], [1.16, 7.65, 1.72], [6.0, 6.69, 7.2], [5.9, 8.33, 1.48], [4.02, 3.05, 5.77], [0.97, 5.2, 7.05], [10.26, 1.67, 1.16], [2.46, 10.11, 0.65], [10.95, 10.45, 6.9], [1.95, 1.08, 1.1], [2.44, 5.11, 1.98], [9.93, 3.62, 7.12], [3.51, 5.58, 6.84], [3.86, 10.77, 9.63], [9.1, 0.56, 3.46], [2.53, 0.86, 5.17]], "Ta": [[1.28, 11.2, 6.25], [0.61, 11.15, 0.08], [9.23, 0.06, 1.61], [7.42, 6.93, 5.79], [10.65, 2.83, 10.94], [10.84, 8.45, 2.05], [2.33, 3.31, 1.33], [8.27, 3.17, 6.18], [0.32, 3.31, 7.4], [7.83, 3.49, 10.08], [9.52, 5.41, 3.47]], "Te": [[2.71, 11.08, 2.26], [11.18, 2.64, 3.72], [8.7, 8.77, 11.02], [6.14, 9.01, 3.17], [0.26, 7.34, 5.35], [2.54, 9.33, 9.3], [5.84, 4.62, 3.08], [4.39, 1.35, 5.12], [7.43, 9.01, 7.91], [2.95, 6.96, 1.82], [3.12, 2.19, 9.39], [9.62, 11.13, 5.17], [5.73, 1.7, 1.29], [5.53, 4.95, 7.82], [2.35, 5.81, 8.39], [5.31, 10.28, 10.84]]}}, "density": {"method": "The volume that VASP's r²SCAN+rVV10 gave after the learned potential's quench.", "known_error": "It was 4% from the measured density (root mean square) in 45 oxide glasses and dense films.", "g_per_cm3": 6.86}, "thermal_conductivity": {"method": "Calculated by the harmonic theory of Allen and Feldman, in r²SCAN+rVV10 without spin, by our plane-wave PAW DFT code. That relaxed the cell's atoms again at its volume, to 0.003 eV/Å, and found its force constants by perturbation theory, at 500 eV and Γ. They were interpolated to 4×4×4 wavevectors, with the long-ranged forces of the Born charges. A mode's diffusivity sums its couplings to the others by the heat flux, and we gave that sum's delta function a Gaussian's standard deviation of 0.96 meV, which is four spacings of the lower half of the modes. The modes have Bose–Einstein statistics, and the structure is frozen at every temperature. Anharmonicity, the long free paths of sound waves, any electrons' heat and a film's interfaces are left out.", "known_error": "It usually reads low, and it failed its check on films. For about 55 bulk oxide glasses at room temperature, it gave a median 0.8 of the measured value, and 0.65 to 1.1 for eight in ten. About a quarter of those were measured as diffusivities, which we multiplied by our own heat capacities. For 19 oxide and nitride films the median was 0.8 too, but that range was 0.5 to 1.6, and it predicted the changes between one laboratory's films no better than assuming none. In–Zn and In–Ga–Zn oxides read 0.45 to 0.75, and no oxide of Hf or Zr could be checked. Other temperatures are nearly unchecked, and the cold values can be much lower still, as Si₃N₄'s was at 100 K.", "at_300_k_w_per_m_k": 0.579, "along_x_y_and_z_at_300_k_w_per_m_k": [0.636, 0.562, 0.54], "by_temperature_w_per_m_k": {"100 K": 0.314, "150 K": 0.416, "200 K": 0.489, "250 K": 0.542, "300 K": 0.579, "400 K": 0.627, "500 K": 0.654, "600 K": 0.671}}, "dielectric_response": {"method": "Perturbation theory in r²SCAN+rVV10 by our DFT code, on a shifted 2×2×2 mesh, with the ions' part from the harmonic modes at Γ. One soft mode can dominate that part in a cell.", "known_error": "These weren't themselves checked against measurements. In 356 oxide cells both constants were a median 2% above those of a method in VASP, whose static constant erred by about 25% against measured oxides. That one was 1.6 to 1.8 times too high for five of nine films with much La or Zr, and only 0.4 to 0.6 of the four highest measured constants, those of Nb₂O₅, SrTa₂O₆, LaLuO₃ and a bismuth borate.", "electronic_dielectric_constant": 4.73, "static_dielectric_constant": 29.4, "mean_born_charges_e": {"Bi": 4.59, "O": -2.47, "Ta": 6.68, "Te": 4.32}}, "run_times": ["r²SCAN+rVV10 relaxation, perturbation theory with a field and Allen–Feldman sums in our DFT code (99 atoms): 671 s on 16 vCPUs (AMD EPYC)."]}